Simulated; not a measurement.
{"formula": "Y2ZrAs3", "space_group": "I4/mmm", "property": "optical response and colour of a metal", "method": {"name": "r²SCAN", "program": "dft", "known_error": "In our tests on 21 metals, its reflectance near 633 nm missed the measured one by 4 percentage points in the median, but by 19 to 28 in copper, TiN and AuAl₂, and in an earlier test by 38 in VN."}, "notes": ["The spectrum is that of independent particles, without local fields or spin–orbit coupling. The free electrons' damping isn't calculated, but taken as 0.1 eV. The transitions between bands are smeared by 0.1 eV, and their lifetimes, which would smooth peaks and dips, are left out.", "A reflectance is a flat surface's at normal incidence, and the colour is that of its mirror reflection in daylight. They and ε are means over polarisations. The film is free-standing and has that mean ε, and the sunlight is AM1.5G. The sphere is far smaller than the wavelength, and a value for a range is a mean over photon energy. The dip is the lowest clear local minimum from 390 to 750 nm, and its place is only rough.", "The lowest plasmon is taken as the first energy at which ε₁ rises through zero with an ε₂ under 2, or under 5 if that zero is sharp. The strongest peak of energy loss can lie far higher. Over 8 eV ε₁ often grazes zero, so the plasmon can be many eV wide, and another zero could have counted. Its energy hasn't been tested against measurement."], "values": {"unscreened_plasma_energy_of_free_electrons_eV": 4.13, "polarisation_of_plasmon_and_onset": "none, as they are those of the mean ε", "lowest_plasmon_eV": 17.01, "interband_onset_eV": null, "reflectance_percent": {"450 nm": 39, "550 nm": 36, "633 nm": 33, "650 nm": 33}, "permittivity_at_633_nm": {"ε1": 7.9, "ε2": 8.2}, "dip_in_reflectance": {"wavelength_nm": 720, "reflectance_percent": 32}, "interband_ε2": {"0.5 eV": 5.7, "0.75 eV": 3.8, "1 eV": 5.6, "1.25 eV": 7.3, "1.5 eV": 7.9, "2 eV": 8.1, "3 eV": 12, "5 eV": 9.1}, "colour_CIELAB": {"L*": 66, "a*": -2, "b*": -4, "C*": 4}, "sunlight_absorbed_by_an_opaque_piece_percent": 59, "daylight_through_a_10_nm_film_percent": 40, "width_of_hyperbolic_range_eV": 0.0, "absorption_of_a_small_sphere_in_water_um2_per_um3": {"400 to 700 nm": 12, "700 to 1350 nm": 10}, "mean_interband_ε2_from_800_to_2500_nm": 6.0}, "structure": {"cell": {"a": 4.026, "c": 17.024}, "sites": [["Y", "4e", 0, 0, 0.3333], ["Zr", "2a", 0, 0, 0], ["As", "2b", 0, 0, 0.5], ["As", "4e", 0, 0, 0.162]], "relaxed_in": "r²SCAN", "starting_structure": "a calculated one from the Alexandria database"}, "ground_state": {"method": "r²SCAN", "program": "dft", "energy_above_hull_meV_per_atom": 42, "magnetic_order": "none"}, "notes_on_the_results": {"notes": ["The free electrons' plasma energy is 4.13 eV (4.1 across c and 4.2 along c). The mean ε₁ first rises through zero at 1.03 eV, but with an ε₂ of 7.6 that is too damped to count as a plasmon. The lowest zero that is sharp, or has little loss, is the plasmon at 17.01 eV.", "Up to 8 eV, the mean ε₂ of the transitions between bands has a local peak of 12 at 3.0 eV. It is already over 1 at 0.3 eV, the lowest energy that is looked at, so no onset is given. A clear window, in which it stays under 1 just above the plasmon, is looked for only where the plasmon lies under 5 eV.", "Between 0.5 and 5 eV, a small sphere of it in water absorbs with its most prominent peak at 0.94 eV, where its cross-section for each volume is 15 μm² per μm³ and ε is −2.7 + 6.8i for the polarisation that absorbs most. By 5 eV that cross-section has risen further, to 46. The sphere's plasmon needs ε₁ near −3.5 and a small ε₂.", "From 5.78 eV to 6.17 eV, ε₁ is negative for one polarisation and positive for another, and that is the widest of several such stretches. But to count as hyperbolic it has to be larger in size than ε₂ in both, and no such range is 0.05 eV wide. Within that stretch it comes nearest at 6.04 eV, where ε is −0.85 + 7.7i across c and 1.3 + 8.6i along c."]}, "run_times": {"this_property": ["r²SCAN single point with independent-particle optics (6 atoms, 512 k-points, 96 bands, k·p interpolation between the k-points): 56 s on 4 vCPUs (AMD EPYC)."]}}